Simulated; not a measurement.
{"formula": "HfTaMnFe", "space_group": "F-43m", "property": "relaxed structure and formation energy", "method": {"name": "r²SCAN", "program": "our DFT code", "known_error": "On alloys and other crystals with few anions or none in our tests, it missed measured formation enthalpies by 0.05 eV per atom and volumes by 1.5% on average. Its competing phases and elements may have used any of our builds. Put on one zero, their energies agreed within 0.13 meV per atom in nine of ten, but about one magnetic run in fifty ended in another state."}, "notes": ["A learned potential took the relaxation's first steps, and DFT finished it. No distortion of lower symmetry was looked for, except any that an order of spins or orbitals brings, so the crystal may be unstable against one.", "The values with spin–orbit coupling rest on a further run, with no atom moved. All the others leave it out. In our tests on six compounds, our DFT code and VASP differed by 0.01 eV per atom on average in the coupling's effect on the formation energy.", "The hull is built from a list of measured and predicted phases of these elements, in the same method. Most of those were relaxed by a learned potential and then loosely by DFT, which in a few left the potential's cell as it was.", "In our tests the cohesive energies of 22 transition metals missed by 0.4 eV per atom on average, and a compound carries its elements' errors in proportion.", "The states at the Fermi level are averaged over about 0.1 eV.", "Our list of phases has no other structure of this formula, so none was compared.", "r²SCAN puts the magnetic metals Cr, Fe and Co too low in energy beside many of their compounds, so one that has been made can seem unstable, most of all where that element is among its competing phases. In our tests, the formation energies of CoSb, Co₂P, Zr₂Co, HfCo₂, FeGe, FeSi and Cr₃Si lay about 0.1 to 0.2 eV per atom above measured ones, but those of Pt's alloys with Cr or Fe (CrPt₃, FePt, FePt₃ and Fe₃Pt) lay about as far below."], "values": {"formation_energy_eV_per_atom": -0.075, "energy_above_hull_meV_per_atom": 95, "cohesive_energy_eV_per_atom": 5.63, "band_gap_eV": 0.0, "states_at_fermi_level_per_eV_per_atom": 0.21, "unenhanced_sommerfeld_coefficient_mJ_per_K2_per_mol_of_atoms": 0.48, "density_g_per_cm3": 13.35, "volume_Å3_per_atom": 14.62, "magnetic_order": "none", "formation_energy_with_spin_orbit_eV_per_atom": -0.089, "band_gap_with_spin_orbit_eV": 0.0, "states_at_fermi_level_with_spin_orbit_per_eV_per_atom": 0.13, "dimensions_of_bonding": 3, "is_polar": false, "nearest_neighbours_Å": {"Hf–Fe": 2.67, "Hf–Mn": 2.67, "Ta–Mn": 2.67}, "neighbours": {"Hf": "4 Mn at 2.67 Å, 4 Fe at 2.67 Å and 6 Ta at 3.08 Å", "Ta": "4 Mn at 2.67 Å, 4 Fe at 2.67 Å and 6 Hf at 3.08 Å", "Mn": "4 Hf at 2.67 Å, 4 Ta at 2.67 Å and 6 Fe at 3.08 Å", "Fe": "4 Hf at 2.67 Å, 4 Ta at 2.67 Å and 6 Mn at 3.08 Å"}, "lowest_mixture_of_other_formulas": [{"formula": "HfFe2", "space_group": "Fd-3m", "share_of_atoms": 0.375, "formation_energy_eV_per_atom": -0.256, "structure_is_from": "the Materials Project"}, {"formula": "HfMn2", "space_group": "P6_3/mmc", "share_of_atoms": 0.375, "formation_energy_eV_per_atom": -0.192, "structure_is_from": "the Materials Project"}, {"formula": "Ta", "space_group": "P-42_1m", "share_of_atoms": 0.25, "formation_energy_eV_per_atom": -0.01, "lies_below_the_elements_reference": true, "structure_is_from": "the Materials Project"}], "energy_above_that_mixture_meV_per_atom": 95}, "structure": {"cell": {"a": 6.162}, "sites": [["Hf", "4a", 0, 0, 0], ["Ta", "4b", 0.5, 0.5, 0.5], ["Mn", "4c", 0.25, 0.25, 0.25], ["Fe", "4d", 0.75, 0.75, 0.75]], "relaxed_in": "r²SCAN", "before_relaxation": {"source": "a calculated one from the Alexandria database", "space_group": "F-43m", "cell": {"a": 6.191}, "sites": [["Hf", "4a", 0, 0, 0], ["Ta", "4b", 0.5, 0.5, 0.5], ["Mn", "4c", 0.25, 0.25, 0.25], ["Fe", "4d", 0.75, 0.75, 0.75]]}}, "notes_on_the_results": {"notes": ["The formation energy is relative to hcp Hf, bcc Ta, antiferromagnetic δ-Mn (lower in r²SCAN than its usual form) and ferromagnetic bcc Fe.", "No lower state came from starting with parallel or opposed spins.", "Its electrons could fill whole bands, but these overlap the next by at least 0.78 eV."]}, "run_times": {"relaxation_and_ground_state": ["The learned potential PET-OMat, first guess at the structure, which DFT may not use (4 atoms): 8 s on 4 vCPUs (Intel Xeon).", "Our DFT code, r²SCAN single point, 19 runs: from 6 s (4 atoms, 8×8×8 k-mesh, light settings) to 91 s (16 atoms, 128 k-points, spin-polarised, light settings) on 4 vCPUs (Intel Xeon), summing to 12 min.", "Our DFT code, r²SCAN relaxation, 4 runs (4 atoms): from 10 s (9×9×9 k-mesh, 4 steps) to 48 s (15×15×15 k-mesh, 4 steps) on 4 vCPUs (Intel Xeon), summing to 1.8 min.", "Our DFT code, r²SCAN relaxation, 2 runs (8 atoms, 256 k-points, spin-polarised, 6 steps): 15 to 16 s each on 16 vCPUs.", "Our DFT code, r²SCAN single point (4 atoms, 8×8×8 k-mesh, spin-polarised, light settings): 17 s on 4 vCPUs (Intel Xeon).", "Our DFT code, r²SCAN single point with band energies, 4 runs (4 atoms, 9×9×9 k-mesh): from 6 s (bands at 6 k-points) to 24 s (bands at 17 k-points) on 4 vCPUs, summing to 64 s.", "Our DFT code, r²SCAN single point with density of states (4 atoms, 13×13×13 k-mesh): 24 s on 4 vCPUs (Intel Xeon).", "Our DFT code, r²SCAN+SOC single point with density of states (4 atoms, 13×13×13 k-mesh): 8 s on 16 vCPUs (AMD EPYC).", "Together these used 72 vCPU-minutes."]}}